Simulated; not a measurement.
{"film": "Mo3Si", "face": "Mo₃Si(110)", "precursor": "MoO2Cl2", "co_reactants": ["SiH2Cl2"], "about": "A calculated cycle of thermal atomic layer deposition (ALD), in growth on one face of the film itself, so it says nothing of nucleation on another material. Its values are calculated, and use a measurement only where they say so. The precursor and the process may never have been tried, and volatility wasn't calculated. * marks an adsorbed species, (g) a gas and (s) a solid. Formulas show which atoms are joined, and no multiple bonds.", "caveat": "In rev-vdW-DF2's tests of this slab with Cl, CO and an adatom, a finer k-mesh than the energies' moved an energy of adsorption by up to 0.008 eV (0.5%), a wider cell (where the site was the same) by 0.005 eV (0.3%), and more held layers by 0.05 eV (3.1%), where the percentages are of those energies' mean size.", "series": ["Thermal ALD on Mo₃Si(110) with SiH2Cl2, in which the metal's precursor changes", "Thermal ALD on Mo₃Si(110) from MoO2Cl2, in which the co-reactant changes", "Thermal ALD from MoO2Cl2 and SiH2Cl2, in which the film or its face changes"], "conditions": "MoO2Cl2 at 10 Pa for 2 s, then SiH2Cl2 at 100 Pa for 10 s, each followed by 5 s in vacuum.", "method": {"slab": "The slab was cut from the crystal at rev-vdW-DF2's lattice (a = 4.891 Å), and is 6.7 Å thick, with its lowest 44% of atoms held and Si outermost. In rev-vdW-DF2 it had the lowest surface energy of 15 endings of 5 low-index faces that aren't polar, each in its smallest cell, at chemical potentials midway between those of the film's equilibria with its two neighbouring solids.", "dft": "Plane-wave PAW DFT in our DFT code. Each adsorbed fragment and each step was calculated alone on a slab about 11 to 14 Å wide. Learned potentials proposed poses and paths, and rev-vdW-DF2 gave the structures and the adsorbates' harmonic vibrations. r²SCAN+rVV10, optB88-vdW and RPBE are single points on those. optB88-vdW is close kin to rev-vdW-DF2, so their agreement shows little. RPBE has no dispersion, and can leave a molecule unbound on those structures, which acts as a false barrier to its landing, so its kinetics means little for bulky precursors.", "network": "The steps were listed by rule: the loss of each ligand, the scissions of small fragments, chosen transfers of H and of ligands, and the ways to volatile products. A step outside that list may be faster. A metal complex or silane that any of our cycles doses is taken only in the pose in which it lands, even where a step makes it on the face. Some have a form that is lower by 0.2 to about 2 eV, so such a step can be far too slow.", "rates": "Harmonic transition-state theory, on the adsorbates' own modes less a saddle's lowest, with those under 50 cm⁻¹ raised to that, and ideal gases with their full entropy. There's no tunnelling, and equivalent paths count once. Diffusion and a molecule's landing in its adsorbed state are assumed to have no barrier. An atom joins or leaves a solid, with no barrier, as a bare adatom. On a flat face a lone one usually lies well above the solid, so the last ligand may leave more easily at a real step or island. A metal atom can also do so with one of the face's O, as at a kink, and in a further run with one halogen. Either can give etching, which may or may not be real. Where DFT's layers of a compound film's own elements, or of Al or Zn, gather into islands, atoms also pass straight between those and the solids, which can speed etching as well as growth, though a step's values are a lone adatom's. Other atoms first have to leave theirs.", "simulation": "Our own mean-field rate equations, with 15 sites a nm² and nothing fitted to measurements, ran from the clean face for up to 100 cycles. Residues can go on building up for thousands, so even a growth that isn't marked as still changing may later fall, or stop. By-products never return, one with a metal, Si or B but no C or H leaves no faster than its vapour pressure in that functional allows (where it isn't also a reactant, and the calculated solids and 100 Pa of O2 can make it up; RPBE's is often many powers of ten above the others', and can give false etching), and the face keeps its structure. In a cycle, residues stay on top and block the face, and a solid that their chemical potentials favour is only noted. The precursor was also run by itself, on the steps that all its cycles on this face share, and once more with its metal's carbides, nitrides, oxides and phosphides free to grow and one atomic layer of the film within reach. Any carbon of its own can also become graphite, with no barrier, in a third such run, and in no other. In those three its own O, and its N except on a nitride, are crowded as its other fragments are. No other solid has a surface of its own, so the model can miss the growth of an oxide that ends a real window. The cycles ended sooner only where they repeated exactly, or were very slow to integrate. Any others are marked as still changing if their deposit varied by over 5% plus 0.005 atoms a nm² in the last 30, unless they swing. A swing's mean can depend on the time steps. The metal and each calculated compound of the film's two elements can grow, with no barrier to nucleation or to mixing, though a bare metal atom reaches a compound only through its pure solid, and one atomic layer of the earlier film can react in each cycle, or in the whole of a reactant's run by itself. Many windows rest on that depth. Si or B that nothing takes up stays adsorbed, so its dose limits itself by assumption. Bare foreign adatoms that are under 1e-20 a site name no solid, unless the face also holds islands of them, or bare carbon chains.", "crowding": "A fragment's binding weakens as in DFT's layers of it, or of one with the same two or more atoms other than H, and steeply beyond the densest, which a small cell can make too sharp for a large ligand. Any other, and NH3, is raised by the layer's spreading pressure times its van der Waals footprint, and if it's volatile by at most its binding. Any attraction in DFT's layers is left out, unless single atoms gather into islands. A gas with a calculated vapour pressure counts as volatile above 1e-4 Pa, a sharp switch that can itself start or stop the growth. Only this cycle's own layers lend their curves, so another cycle on this face may crowd the same fragment differently. A molecule that may lie on top of the layer takes almost no room, so one that evaporates slowly can pile up past a layer. A metal complex's saddle is raised as its reactants are, and any other by the mean of its two sides. There are no hydrogen bonds between unlike species, so NH3 and H2O are hindered too much. In 5678 of our rev-vdW-DF2 calculations of a fragment or a saddle in a layer of another, made after this rule was chosen, the mean rise was 0.52 eV, and 0.80 eV by this rule, whose mean error was 0.50 eV (77% of the rises' mean size). 40% of those layers were of O, CO, Cl or F, and 75% on pure metals. A full layer can jam, since a step's products need their whole size in it, which can give a false lack of growth. Growth can be very sensitive to those sizes: making one residue 7% smaller cut one cycle's a hundredfold, and giving fragments that differ only in H their own sizes, in place of one, moved some onsets by over 200 K, in several functionals alike. The model also assumes that H crowds only H, that bare metal atoms crowd only each other, that a co-reactant's own O, N, halogen, Si, B, Al or Zn species crowd only each other (but for O beside a halide or oxide precursor), and that all the rest crowd each other. In DFT's layers those groups do crowd each other. The assumption stands in for a real layer's defects and for reactions on top of it, so the groups' amounts can add up to more than a real face holds. One further run has a single group."}, "checks_against_measurements": ["This model missed our pass mark against published processes (70% of each outcome right, and temperatures within 50 K, better than guessing their median and 75% in order). So did an earlier version, whose cases guided its changes. It ran at its own doses, on flat faces, and is fitted to no case, but wasn't built blind to any. Growth counted, self-limited or not, at any temperature that the paper tried, unless one foreign solid stayed favoured. The figures are rev-vdW-DF2's. Its new cases are too few for a pass. Of 6 processes that grew the metal, it grew it in 3, but all of those are just old cases with one more dose. In 6 that grew an oxide or a nitride, it grew no metal, but nothing else either. For 7 precursors, its temperatures of decomposition were a mean 219 K from the published ones (42% of the absolute temperature; +162 K with its sign), or 120 K (23%; +40 K) if their carbon can become graphite, against 85 K for guessing their median. Many of the published ones are only upper bounds, and one is disputed. On the old cases, which are no test of the changes, it grew the metal in 19 of the 24 that did (RPBE in 4, and rev-vdW-DF2 in 2 if every adsorbate crowds every other), and wrongly in 3 of the 11 that didn't. It was off by 78 K (16%; +58 K) in 18 lowest reported temperatures of growth, against 47 K for guessing, and by 267 K (50%; +255 K) in 8 of decomposition, or 126 K (24%; +37 K) with graphite, against 86 K. Temperatures outside 50 to 650 °C count as those ends, and without graphite 9 of the 15 precursors didn't decompose below 650 °C. Most of the processes that grew the metal burn the ligands of Ru, Rh or Ir, and none confirms the model's growth from a chloride, or of a silicide or an aluminide.", "Against the tabulated enthalpies of 26 whole reactions of 12 precursors (halides, carbonyls and RuO₄), for each molecule of precursor, the mean absolute error was 1.57 eV (47% of the mean size) in rev-vdW-DF2, 1.59 (47%) in r²SCAN+rVV10, 1.94 (57%) in optB88-vdW and 1.76 (52%) in RPBE. Every one was too far uphill in every method, so the methods' spread doesn't show this error. VASP repeated three of them in all but RPBE, and was a further 0.05 to 0.36 eV uphill (2% to 13% of the error). In rev-vdW-DF2, 93 differences between them of over 0.3 eV (5.1 on average) were 15% off, and 95% had the right sign. So rev-vdW-DF2 missed our pass mark (0.5 eV and 15%). For 3 that burn two precursors' ligands, the mean absolute error was 5.53 eV (8.9% of the mean size) in rev-vdW-DF2, 4.46 (7.1%) in r²SCAN+rVV10, 5.67 (9.1%) in optB88-vdW and 4.88 (7.8%) in RPBE. So rev-vdW-DF2 missed our pass mark (the same).", "Against 15 barriers of small molecules on Ru, Rh, Ir and NiAl, derived from measurements (three are those of functionals that match molecular beams, one of them RPBE), the mean absolute error was 0.41 eV (46% of the mean size) in rev-vdW-DF2, 0.50 (55%) in r²SCAN+rVV10, 0.35 (39%) in optB88-vdW and 0.16 (18%) in RPBE. On average rev-vdW-DF2 put the 7 from the gas 0.56 eV (77%) too low, the 5 splittings on the surface 0.29 eV (31%) too low and the 3 recombinations 0.28 eV (22%) too high. In rev-vdW-DF2, 29 differences between them of over 0.2 eV (0.87 on average) were 58% off, and 86% had the right sign. So rev-vdW-DF2 missed our pass mark (0.2 eV and 25%, with differences under 50% off and 85% right in sign). RPBE met it. Trends between faces are barely tested. No measured case had a halogen, a precursor or a large ligand, or was on Mo or a silicide.", "Against 9 binding energies of H, O and small molecules on Ru, Rh and Ir, derived from measurements, the mean absolute error was 0.33 eV (29% of the mean size) in rev-vdW-DF2, 0.49 (43%) in r²SCAN+rVV10, 0.33 (29%) in optB88-vdW and 0.29 (25%) in RPBE. In rev-vdW-DF2, all of them were too strong. RPBE's error is mostly that of NH₃ and two alkanes, which it binds too weakly or not at all. In rev-vdW-DF2, 7 differences between them of over 0.2 eV (0.61 on average) were 25% off, and 100% had the right sign. So rev-vdW-DF2 missed our pass mark (0.2 eV and 25%, with differences under 50% off and 85% right in sign). Trends between faces are barely tested. No measured case had a halogen, a precursor or a large ligand, or was on Mo or a compound."], "this_network": {"fragments": 48, "steps": {"with a saddle": 69, "with no saddle on their lowest proposed path": 4, "with an estimated top": 2, "dropped, since a fragment of theirs falls apart by itself": 1}, "layers": 9}, "how_steps_are_given": "Each functional's list is the reaction energy and the barrier (electronic, in eV), and log10 of the rate constant per second at 200, 300 and 400 °C. All are for the bare face, and count from reactants that lie apart, so crowding changes them. A rate is the constant times each reactant's coverage, and a landing's is for one site at its dose's pressure. The bonds and the prefactor are rev-vdW-DF2's, and the prefactor goes with the electronic barrier at 300 °C. The lists of fastest steps rank only scissions, chosen transfers and desorption, and not additions or most other reverse steps, which may be faster.", "cycle": {"simulation": "rev-vdW-DF2's at 550 °C", "outcome": "self-limited growth, off the film's composition, with solid SiO2 favoured", "its last cycle's balance for each Mo atom, to two figures, without traces but with side reactions, which an endless supply of gas can make huge": "MoO2Cl2(g) + 2100 SiH2Cl2(g) → MoSi2(s) + 0.061 SiCl3OH(g) + 0.061 SiHCl3(g) + 2100 SiCl2(g) + 0.53 SiO(g) + 2100 H2(g) + 6.9 HCl(g) + 1.4 H2O(g)", "route": "One closed route along that cycle's net flows, for one unit of MoSi2. Others run beside it, so its net reaction needn't be the balance.", "net": {"reaction": "MoO2Cl2(g) + 5 SiH2Cl2(g) → MoSi2(s) + 3 SiCl2(g) + 6 HCl(g) + 2 H2O(g)", "electronic energy, and free energy at 200, 300 and 400 °C with each gas at 1 bar, in eV": {"rev-vdW-DF2": [6.05, 2.93, 2.27, 1.62], "r²SCAN+rVV10": [7.05, 3.93, 3.27, 2.62], "optB88-vdW": [6.94, 3.82, 3.16, 2.5], "RPBE": [6.22, 3.1, 2.44, 1.78]}, "agreement": "The functionals agree on the sign at 300 °C, where they differ by up to 1.00 eV, or 36% of its mean size.", "by_other_methods": {"about": "Enthalpy at 298 K, partly from measurement. The gases and the solid's free atoms are in each method, in Gaussians, with rev-vdW-DF2's vibrations. The atoms condense by their elements' measured enthalpies of sublimation (CRC Handbook, 2000), and a compound forms from its elements in rev-vdW-DF2. It has no spin–orbit coupling, whose lowering of a heavy atom would put deposition further downhill. No rate or simulation uses it. Against the tabulated enthalpies of 12 reductions of gaseous halides and oxides by H₂, the mean absolute error was 0.46 eV (20% of the mean size) in ωB97M-V, 0.55 (23%) in ωB97M(2) and 0.35 (15%) in CCSD(T). So ωB97M-V missed our pass mark (0.5 eV and 15%). On the 26 reactions by which the slabs' methods were checked, the mean absolute error was 0.72 eV (21% of the mean size) in ωB97M-V, 0.85 (25%) in ωB97M(2) and 0.32 (9.4%) in CCSD(T). On the 3 that burn ligands, the mean absolute error was 1.68 eV (2.7% of the mean size) in ωB97M-V, 1.68 (2.7%) in ωB97M(2) and 0.32 (2.1%) in CCSD(T) (on the 1 that gave a value). No scored case had Rh or Ir.", "enthalpy_at_25_°C_eV": {"CCSD(T)": 5.11, "ωB97M-V": 4.64, "ωB97M(2)": 5.73}}}, "doses": [{"dose": "MoO2Cl2", "sum": "8/7 MoSi2(s) + MoO2Cl2(g) → 3/7 Mo5Si3(s) + SiCl2(g) + 2 O*", "steps": [{"step": "MoO2Cl2(g) → MoO2Cl2*", "rev-vdW-DF2": [-2.97, 0.0, 3.8, 3.7, 3.7], "r²SCAN+rVV10": [-3.19, 0.0, 3.8, 3.7, 3.7], "optB88-vdW": [-2.95, 0.0, 3.8, 3.7, 3.7], "RPBE": [-0.97, 0.0, 3.8, 3.7, 3.7]}, {"step": "MoO2Cl2* → MoO2Cl* + Cl*", "rev-vdW-DF2": [-0.13, 0.3, 9.6, 10.2, 10.6], "r²SCAN+rVV10": [-0.15, 0.3, 9.7, 10.2, 10.6], "optB88-vdW": [-0.12, 0.32, 9.4, 10.0, 10.5], "RPBE": [-0.59, 0.0, 12.9, 12.9, 12.9], "bonds_at_the_saddle": "Mo–Cl 3.25 Å", "log10_prefactor": 12.8}, {"step": "MoO2Cl* → MoO2* + Cl*", "rev-vdW-DF2": [-0.09, 0.36, 9.1, 9.8, 10.2], "r²SCAN+rVV10": [0.0, 0.44, 8.3, 9.1, 9.6], "optB88-vdW": [-0.08, 0.35, 9.2, 9.8, 10.3], "RPBE": [-0.13, 0.45, 8.1, 8.9, 9.5], "bonds_at_the_saddle": "Mo–Cl 3.69 Å", "log10_prefactor": 12.9}, {"step": "MoO2* → MoO* + O*", "rev-vdW-DF2": [0.81, 1.22, 0.1, 2.4, 3.9], "r²SCAN+rVV10": [0.9, 1.28, -0.5, 1.9, 3.5], "optB88-vdW": [0.82, 1.21, 0.2, 2.4, 4.0], "RPBE": [0.94, 1.32, -1.0, 1.4, 3.1], "bonds_at_the_saddle": "Mo–O 2.89 Å", "log10_prefactor": 13.1}, {"step": "MoO* → Mo(s) + O*, as at a kink, with no saddle by assumption", "reaction_energy_eV": {"rev-vdW-DF2": -0.57, "r²SCAN+rVV10": -0.6, "optB88-vdW": -0.57, "RPBE": -0.37}}, {"step": "SiCl2* → SiCl2(g)", "rev-vdW-DF2": [2.38, 2.38, -7.2, -3.0, -0.1], "r²SCAN+rVV10": [2.67, 2.67, -10.4, -5.6, -2.3], "optB88-vdW": [2.33, 2.33, -6.7, -2.6, 0.3], "RPBE": [1.65, 1.65, 0.5, 3.3, 5.3], "log10_prefactor": 17.9}, {"step": "SiCl* + Cl* → SiCl2*", "rev-vdW-DF2": [-0.01, 0.41, 8.0, 8.8, 9.3], "r²SCAN+rVV10": [0.02, 0.48, 7.3, 8.2, 8.8], "optB88-vdW": [-0.05, 0.39, 8.2, 9.0, 9.5], "RPBE": [0.03, 0.33, 8.8, 9.5, 9.9], "bonds_at_the_saddle": "Cl–Si 2.25 Å", "log10_prefactor": 12.4}, {"step": "5/7 MoSi2(s) → 1/7 Mo5Si3(s) + Si*", "times": "3", "reaction_energy_eV": {"rev-vdW-DF2": 0.2, "r²SCAN+rVV10": 0.25, "optB88-vdW": 0.17, "RPBE": 0.26}}, {"step": "1/2 Mo(s) + Si* → 1/2 MoSi2(s)", "times": "2", "reaction_energy_eV": {"rev-vdW-DF2": -0.33, "r²SCAN+rVV10": -0.4, "optB88-vdW": -0.3, "RPBE": -0.4}}, {"step": "Cl* + Si* → SiCl*", "rev-vdW-DF2": [0.14, 0.37, 8.5, 9.2, 9.6], "r²SCAN+rVV10": [0.07, 0.43, 7.8, 8.7, 9.2], "optB88-vdW": [0.07, 0.35, 8.7, 9.4, 9.8], "RPBE": [-0.12, 0.26, 9.6, 10.1, 10.5], "bonds_at_the_saddle": "Si–Cl 2.30 Å", "log10_prefactor": 12.5}]}, {"dose": "SiH2Cl2", "sum": "3/7 Mo5Si3(s) + 5 SiH2Cl2(g) + 2 O* → 15/7 MoSi2(s) + 2 SiCl2(g) + 6 HCl(g) + 2 H2O(g)", "steps": [{"step": "SiH2Cl2(g) → SiH2Cl2*", "times": "5", "rev-vdW-DF2": [-1.57, 0.0, 4.9, 4.9, 4.8], "r²SCAN+rVV10": [-1.67, 0.0, 4.9, 4.9, 4.8], "optB88-vdW": [-1.44, 0.0, 4.9, 4.9, 4.8], "RPBE": [-0.77, 0.0, 4.9, 4.9, 4.8]}, {"step": "SiH2Cl2* → SiHCl2* + H*", "times": "5", "rev-vdW-DF2": [0.22, 0.22, 10.9, 11.4, 11.7], "r²SCAN+rVV10": [0.29, 0.29, 10.2, 10.7, 11.2], "optB88-vdW": [0.22, 0.22, 10.9, 11.3, 11.7], "RPBE": [0.24, 0.24, 10.7, 11.2, 11.6], "bonds_at_the_saddle": "Si–H 2.28 Å", "log10_prefactor": 13.3}, {"step": "SiHCl2* → SiHCl* + Cl*", "times": "3", "rev-vdW-DF2": [-0.02, 0.18, 10.6, 10.9, 11.2], "r²SCAN+rVV10": [-0.05, 0.18, 10.6, 10.9, 11.2], "optB88-vdW": [0.02, 0.21, 10.3, 10.7, 10.9], "RPBE": [0.07, 0.21, 10.3, 10.6, 10.9], "bonds_at_the_saddle": "Si–Cl 2.57 Å", "log10_prefactor": 12.5}, {"step": "SiHCl2* → SiCl2* + H*", "times": "2", "rev-vdW-DF2": [0.18, 0.4, 9.1, 9.8, 10.3], "r²SCAN+rVV10": [0.17, 0.36, 9.6, 10.2, 10.7], "optB88-vdW": [0.24, 0.45, 8.6, 9.4, 9.9], "RPBE": [0.36, 0.54, 7.7, 8.7, 9.3], "bonds_at_the_saddle": "Si–H 1.99 Å", "log10_prefactor": 13.4}, {"step": "SiCl2* → SiCl2(g)", "times": "2", "values": "as above"}, {"step": "SiHCl* → SiCl* + H*", "times": "3", "rev-vdW-DF2": [0.21, 0.21, 10.8, 11.3, 11.6], "r²SCAN+rVV10": [0.2, 0.2, 11.0, 11.4, 11.7], "optB88-vdW": [0.26, 0.26, 10.3, 10.8, 11.2], "RPBE": [0.26, 0.26, 10.3, 10.8, 11.2], "bonds_at_the_saddle": "Si–H 2.40 Å", "log10_prefactor": 13.1}, {"step": "SiCl* → Cl* + Si*", "times": "3", "rev-vdW-DF2": [-0.14, 0.24, 10.0, 10.4, 10.7], "r²SCAN+rVV10": [-0.07, 0.36, 8.7, 9.3, 9.8], "optB88-vdW": [-0.07, 0.27, 9.6, 10.1, 10.5], "RPBE": [0.12, 0.39, 8.4, 9.1, 9.6], "bonds_at_the_saddle": "Si–Cl 2.30 Å", "log10_prefactor": 12.5}, {"step": "1/7 Mo5Si3(s) + Si* → 5/7 MoSi2(s)", "times": "3", "reaction_energy_eV": {"rev-vdW-DF2": -0.2, "r²SCAN+rVV10": -0.25, "optB88-vdW": -0.17, "RPBE": -0.26}}, {"step": "Cl* + H* → HCl*", "times": "6", "rev-vdW-DF2": [0.92, 4.7, 6.5, 7.7], "r²SCAN+rVV10": [0.9, 0.96, 4.3, 6.1, 7.4], "optB88-vdW": [0.83, 0.88, 5.1, 6.8, 8.0], "RPBE": [0.72, 0.74, 6.5, 8.0, 9.1], "bonds_at_the_saddle": "Cl–H 1.33 Å", "log10_prefactor": 14.6}, {"step": "HCl* → HCl(g)", "times": "6", "rev-vdW-DF2": [0.29, 0.29, 11.6, 12.0, 12.2], "r²SCAN+rVV10": [0.32, 0.32, 11.2, 11.7, 12.0], "optB88-vdW": [0.3, 0.3, 11.5, 11.9, 12.2], "RPBE": [-0.12, 0.0, 13.0, 13.1, 13.1], "log10_prefactor": 14.5}, {"step": "H* + O* → OH*", "times": "4", "rev-vdW-DF2": [-0.04, 0.97, 3.9, 5.6, 6.8], "r²SCAN+rVV10": [-0.08, 1.03, 3.3, 5.1, 6.4], "optB88-vdW": [-0.07, 0.99, 3.7, 5.5, 6.7], "RPBE": [-0.34, 0.9, 4.6, 6.2, 7.3], "bonds_at_the_saddle": "O–H 1.38 Å", "log10_prefactor": 14.1}, {"step": "2 OH* → H2O* + O*", "times": "2", "rev-vdW-DF2": [0.32, 0.32, 8.4, 9.1, 9.6], "r²SCAN+rVV10": [0.36, 0.36, 8.0, 8.7, 9.3], "optB88-vdW": [0.35, 0.35, 8.1, 8.8, 9.4], "RPBE": [0.6, 0.6, 5.4, 6.6, 7.5], "bonds_at_the_saddle": "O–H 1.22 Å, H–O 1.22 Å", "log10_prefactor": 11.9}, {"step": "H2O* → H2O(g)", "times": "2", "rev-vdW-DF2": [0.6, 0.6, 9.9, 10.8, 11.4], "r²SCAN+rVV10": [0.7, 0.7, 8.9, 10.0, 10.7], "optB88-vdW": [0.6, 0.6, 9.8, 10.8, 11.4], "RPBE": [0.2, 0.2, 13.0, 13.1, 13.1], "log10_prefactor": 16.1}]}]}, "competing_reactions": {"fastest_steps_of_each_reactant_and_ligand": {"MoO2Cl2*": [{"step": "MoO2Cl2* → MoO2Cl* + Cl*", "values": "as above"}, {"step": "MoO2Cl2* → MoOCl2* + O*", "rev-vdW-DF2": [0.03, 0.72, 5.9, 7.2, 8.2], "r²SCAN+rVV10": [0.09, 0.72, 5.9, 7.3, 8.2], "optB88-vdW": [0.02, 0.7, 6.1, 7.4, 8.3], "RPBE": [-0.2, 0.55, 7.7, 8.7, 9.5], "bonds_at_the_saddle": "Mo–O 2.71 Å", "log10_prefactor": 13.6}, {"step": "MoO2Cl2* + Si* → MoO2Cl* + SiCl*", "rev-vdW-DF2": [0.01, 0.83, 3.7, 5.2, 6.3], "r²SCAN+rVV10": [-0.08, 0.79, 4.1, 5.6, 6.6], "optB88-vdW": [-0.04, 0.82, 3.7, 5.3, 6.3], "RPBE": [-0.71, 0.68, 5.3, 6.6, 7.5], "bonds_at_the_saddle": "Mo–Cl 3.60 Å, Cl–Si 2.19 Å", "log10_prefactor": 12.5}, {"step": "MoO2Cl2* → MoO2Cl2(g)", "rev-vdW-DF2": [2.97, 2.97, -12.4, -7.0, -3.3], "r²SCAN+rVV10": [3.19, 3.19, -14.7, -8.9, -4.9], "optB88-vdW": [2.95, 2.95, -12.2, -6.9, -3.2], "RPBE": [0.97, 0.97, 8.9, 10.6, 11.7], "log10_prefactor": 19.1}], "SiH2Cl2*": [{"step": "SiH2Cl2* → SiHCl2* + H*", "values": "as above"}, {"step": "SiH2Cl2* → SiH2Cl* + Cl*", "rev-vdW-DF2": [0.11, 0.31, 9.3, 9.9, 10.3], "r²SCAN+rVV10": [0.23, 0.32, 9.3, 9.8, 10.3], "optB88-vdW": [0.04, 0.33, 9.1, 9.7, 10.1], "RPBE": [0.17, 0.35, 9.0, 9.6, 10.0], "bonds_at_the_saddle": "Si–Cl 2.72 Å", "log10_prefactor": 12.6}, {"step": "SiH2Cl2* → SiH2Cl2(g)", "rev-vdW-DF2": [1.57, 1.57, 0.8, 3.6, 5.5], "r²SCAN+rVV10": [1.67, 1.67, -0.3, 2.7, 4.8], "optB88-vdW": [1.44, 1.44, 2.1, 4.7, 6.5], "RPBE": [0.77, 0.77, 9.3, 10.6, 11.5], "log10_prefactor": 17.3}]}, "the_precursor_alone": {"about": "One dose and purge of the precursor on the clean face at 400 °C, in rev-vdW-DF2's simulation.", "gases_given_off_less_taken_up_per_nm2": {"MoO2Cl2(g)": -10, "MoOCl3(g)": 5.8, "SiCl4(g)": 0.6, "MoCl4(g)": 0.014}, "left_on_each_nm2": {"O*": 14, "SiO*": 0.17}, "one_of_its_routes": "MoO2Cl2(g) → 1/3 Mo(s) + 2/3 MoOCl3(g) + 4/3 O*", "steps": [{"step": "MoO2Cl2(g) → MoO2Cl2*", "values": "as above"}, {"step": "MoO2Cl2* → MoO2Cl* + Cl*", "values": "as above"}, {"step": "MoO2Cl* → MoOCl* + O*", "rev-vdW-DF2": [0.12, 0.81, 4.6, 6.1, 7.1], "r²SCAN+rVV10": [0.15, 0.85, 4.2, 5.7, 6.8], "optB88-vdW": [0.12, 0.8, 4.7, 6.2, 7.2], "RPBE": [0.18, 0.99, 2.6, 4.4, 5.7], "bonds_at_the_saddle": "Mo–O 2.42 Å", "log10_prefactor": 13.2}, {"step": "MoOCl* → MoO* + Cl*", "times": "1/3", "rev-vdW-DF2": [0.6, 3.1, 4.7, 5.9], "r²SCAN+rVV10": [0.75, 0.97, 2.0, 3.8, 5.1], "optB88-vdW": [0.62, 0.89, 2.9, 4.6, 5.7], "RPBE": [0.63, 1.02, 1.5, 3.4, 4.7], "bonds_at_the_saddle": "Mo–Cl 3.73 Å", "log10_prefactor": 12.4}, {"step": "MoOCl* + Cl* → MoOCl2*", "times": "2/3", "rev-vdW-DF2": [0.03, 0.17, 10.4, 10.7, 10.9], "r²SCAN+rVV10": [0.09, 0.21, 9.9, 10.3, 10.6], "optB88-vdW": [0.02, 0.16, 10.5, 10.8, 11.0], "RPBE": [0.2, 0.41, 7.8, 8.5, 9.1], "bonds_at_the_saddle": "Mo–Cl 2.75 Å", "log10_prefactor": 12.2}, {"step": "MoOCl2* + Cl* → MoOCl3*", "times": "2/3", "rev-vdW-DF2": [0.19, 0.33, 8.8, 9.4, 9.9], "r²SCAN+rVV10": [0.18, 0.35, 8.6, 9.3, 9.7], "optB88-vdW": [0.19, 0.31, 9.0, 9.6, 10.0], "RPBE": [0.49, 0.49, 7.0, 8.0, 8.7], "bonds_at_the_saddle": "Mo–Cl 3.65 Å", "log10_prefactor": 12.4}, {"step": "MoOCl3* → MoOCl3(g)", "times": "2/3", "rev-vdW-DF2": [3.24, 3.24, -13.8, -8.0, -3.9], "r²SCAN+rVV10": [3.25, 3.25, -13.9, -8.0, -4.0], "optB88-vdW": [3.18, 3.18, -13.2, -7.4, -3.4], "RPBE": [1.2, 1.2, 8.0, 10.0, 11.4], "log10_prefactor": 20.5}, {"step": "MoO* → Mo(s) + O*, as at a kink, with no saddle by assumption", "times": "1/3", "values": "as above"}]}, "by_thermodynamics": {"about": "Each reactant's most favourable overall reaction by itself or with the film, whatever its rate, among the calculated solids and this network's gases, by rev-vdW-DF2's free energy at 300 °C.", "MoO2Cl2": {"reaction": "Mo3Si(s) + MoO2Cl2(g) → MoCl2(s) + SiO2(s) + 3 Mo(s)", "electronic energy, and free energy at 200, 300 and 400 °C with each gas at 1 bar, in eV": {"rev-vdW-DF2": [-3.62, -2.4, -2.17, -1.94], "r²SCAN+rVV10": [-4.18, -2.96, -2.73, -2.5], "optB88-vdW": [-4.03, -2.81, -2.58, -2.35], "RPBE": [-2.01, -0.79, -0.56, -0.33]}, "agreement": "The functionals agree on the sign at 300 °C, where they differ by up to 2.17 eV, or 108% of its mean size."}, "SiH2Cl2": {"reaction": "5/8 Mo3Si(s) + SiH2Cl2(g) → 3/8 Mo5Si3(s) + 1/2 SiCl4(g) + H2(g)", "electronic energy, and free energy at 200, 300 and 400 °C with each gas at 1 bar, in eV": {"rev-vdW-DF2": [-0.46, -0.65, -0.68, -0.71], "r²SCAN+rVV10": [-0.47, -0.66, -0.69, -0.73], "optB88-vdW": [-0.36, -0.55, -0.58, -0.62], "RPBE": [-0.33, -0.52, -0.55, -0.58]}, "agreement": "The functionals agree on the sign at 300 °C, where they differ by up to 0.14 eV, or 22% of its mean size."}}, "decomposition_in_the_gas": {"method": "Single points in Gaussian bases in our DFT code, on PBE0-D3(BJ) structures, for the single steps that a search with the learned potential OrbMol-v2 found likeliest. Saddles have transition-state theory's rates, and bonds that break without one a ceiling, from rejoining at every collision. The rates are for 10 Pa of the vapour in 100 Pa of N2, and are forward ones alone, so less is lost where the products rejoin. Surfaces, chains and routes of several steps aren't counted, and can be far faster. Against 5 measured rates of silanes' and aluminium alkyls' eliminations at high pressure, the rates were off by a mean factor of 18.1 in ωB97M-V, 19.8 in PBE0-D3(BJ) and 86.0 in r²SCAN-D4. As free-energy barriers, in ωB97M-V, 8 differences between them of over 0.2 eV (0.68 on average) were 29% off, and 100% had the right sign. So ωB97M-V missed our pass mark (tenfold, with differences under 50% off and 85% right in sign). No transition metal's rate was checked, nor the slowing at low pressure. These rates aren't in the simulation.", "MoO2Cl2": {"fastest_at_400_°C": "MoO2Cl2 → MoO2Cl + Cl", "log10 of a ceiling on the calculated channels' forward rate per second at 200, 300 and 400 °C": {"ωB97M-V": [-27.8, -20.4, -15.4], "PBE0-D3(BJ)": [-28.8, -21.3, -16.1], "r²SCAN-D4": [-30.6, -22.7, -17.2], "ωB97M(2)": [-29.0, -21.4, -16.2], "CCSD(T)": [-27.8, -20.5, -15.4]}}, "SiH2Cl2": {"fastest_at_400_°C": "SiH2Cl2 → SiHCl + HCl", "log10 of the calculated channels' forward rate per second at 200, 300 and 400 °C": {"ωB97M-V": [-18.9, -13.3, -9.4], "PBE0-D3(BJ)": [-17.4, -12.1, -8.4], "r²SCAN-D4": [-18.2, -12.7, -8.9], "ωB97M(2)": [-19.7, -14.0, -10.0], "CCSD(T)": [-19.3, -13.6, -9.7]}}}}, "simulated_growth": {"about": "Simulated every 25 °C. Growth is the metal's atoms a nm² in the last cycle, and counts from 0.15. It's unlimited, as in chemical vapour deposition, if it's over 30 or if a dose of the precursor by itself still deposits over a quarter as much after 200 to 1,900 s of it, on the shared steps, which lack any traps or routes that this cycle's add. That deposit may then still be changing, by tenfold or more. What one reactant deposits otherwise is named at about that share, and etching is a net loss of the metal. Such rates assume an endless supply of gas. Self-limited growth needn't be saturated, since the cycle may clear the residues that stop a reactant by itself. A window is where growth is self-limited, the metal's share of the deposit is within 9 at.% of the film's, the precursor doesn't go on depositing with its residues, and no foreign solid is named. One is named only if it's favoured at the end of every dose (in unlimited growth, of the precursor's), among the elements and the incomplete set of compounds, nearly all binary, that were calculated. The face also has to hold over one atom a nm² of each of its foreign elements, even if only in whole ligands, so a solid may be favoured within a window too. Of several, the one that gains most for each of its atoms is named, though another may be more stable. All four functionals put every checked deposition from a halide, a carbonyl or RuO4 too far uphill, by about half of its enthalpy's mean size, so a lack of growth, or etching, may be false even where they agree.", "doubt": "SiO leaves as fast as its vapour pressure in the model allows at 550 to 650 °C in rev-vdW-DF2; 550 to 650 °C in optB88-vdW; 425 to 550 °C in RPBE. That rate is an upper bound, and the pressure can be several powers of ten off, so any etching, onset or end of growth there is unsure. Near or below the simulated amounts of O*, DFT's layers rebuild the face or react, so their saturation is unsure, and a real face may go on reacting.", "rev-vdW-DF2": {"outcomes": {"50 to 525 °C": "no growth of Mo3Si, with solid SiO2 favoured", "550 to 625 °C": "self-limited growth, off the film's composition, with solid SiO2 favoured", "650 °C": "self-limited growth, off the film's composition, with solid SiO2 favoured; a dose converts or removes nearly all of the main solid within reach, so the amounts may depend on that assumed depth"}, "°C": [100, 150, 200, 250, 300, 350, 400], "Mo in a cycle": [0, 0, 0, 0, 0, 0.0095, 0.023], "Si in a cycle": [0, 0, 0, 0, 0.0084, 0.019, 0.047], "Mo from the precursor alone": [0.0071, 0, 0, 0, -0.01, 0, 0], "at_400_°C_where_the_cycles_give_no_growth": {"left_on_each_nm2": {"O*": 15, "SiO*": 6.0}, "most_limiting_step": "2 OH* → H2O* + O*, in the dose and purge of SiH2Cl2. Its barrier on the bare face is 0.32 eV. Made ten times faster both ways, it raises the growth a few cycles later from 0.023 to 0.092, the most of 21 tried that pile up no residue. Over the last 20 of 200 more cycles the mean growth is 0.093 with that haste, and 0.023 without."}}, "r²SCAN+rVV10": {"outcomes": {"50 to 650 °C": "no growth of Mo3Si, with solid SiO2 favoured"}, "°C": [100, 150, 200, 250, 300, 350, 400], "Mo in a cycle": [0, 0, 0, 0, 0, 0, 0], "Si in a cycle": [0, 0, 0, 0, 0, 0, 0], "Mo from the precursor alone": [0, 0.028, 0, 0, 0, 0, 0], "still_changing_in_the_last_cycle": "125 to 150 °C", "at_400_°C_where_the_cycles_give_no_growth": {"left_on_each_nm2": {"O*": 15, "SiO*": 6.0}, "most_limiting_step": "None was found within a few cycles, but making 2 OH* → H2O* + O* ten times faster both ways helps later. Over the last 20 of 200 more cycles the mean growth is 0.00046 with that haste, and 1.3e-05 without. No other step was followed so long."}}, "optB88-vdW": {"outcomes": {"50 to 500 °C": "no growth of Mo3Si, with solid SiO2 favoured", "525 to 650 °C": "self-limited growth, off the film's composition, with solid SiO2 favoured"}, "°C": [100, 150, 200, 250, 300, 350, 400], "Mo in a cycle": [0.0076, 0, 0, 0, 0, 0.0082, 0.025], "Si in a cycle": [0.015, 0, 0, 0, 0, 0.016, 0.049], "Mo from the precursor alone": [0.008, 0, 0, 0, 0, 0, 0], "still_changing_in_the_last_cycle": "100 °C", "at_400_°C_where_the_cycles_give_no_growth": {"left_on_each_nm2": {"O*": 15, "SiO*": 6.0}, "most_limiting_step": "2 OH* → H2O* + O*, in the dose and purge of SiH2Cl2. Its barrier on the bare face is 0.35 eV. Made ten times faster both ways, it raises the growth a few cycles later from 0.025 to 0.12, the most of 19 tried that pile up no residue. Over the last 20 of 200 more cycles the mean growth is 0.12 with that haste, and 0.025 without."}}, "RPBE": {"outcomes": {"50 to 400 °C": "no growth of Mo3Si, with solid SiO2 favoured", "425 to 450 °C": "self-limited growth, off the film's composition, with solid SiO2 favoured", "475 °C": "self-limited growth, off the film's composition, with solid SiO2 favoured; a dose converts or removes nearly all of the main solid within reach, so the amounts may depend on that assumed depth", "500 to 575 °C": "self-limited growth, off the film's composition; a dose converts or removes nearly all of the main solid within reach, so the amounts may depend on that assumed depth", "600 to 650 °C": "etching; a dose converts or removes nearly all of the main solid within reach, so the amounts may depend on that assumed depth"}, "°C": [100, 150, 200, 250, 300, 350, 400], "Mo in a cycle": [0.011, 0, 0, 0.0067, 0.021, 0.026, 0.075], "Si in a cycle": [0.021, 0.0082, 0, 0.013, 0.042, 0.052, 0.15], "Mo from the precursor alone": [0, 0, 0, 0, 0, 0, -0.032], "still_changing_in_the_last_cycle": "100 to 150 °C", "earlier_cycles_that_did_grow_where_the_last_doesn't,_if_ten_or_more": {"150 °C": 11, "175 °C": 11}, "at_400_°C_where_the_cycles_give_no_growth": {"left_on_each_nm2": {"O*": 12, "SiO*": 5.8, "Si*": 0.23}, "most_limiting_step": "2 OH* → H2O* + O*, in the dose and purge of SiH2Cl2. Its barrier on the bare face is 0.60 eV. Made ten times faster both ways, it raises the growth a few cycles later from 0.075 to 0.7, the most of 20 tried that pile up no residue. Over the last 20 of 200 more cycles the mean growth is 0.7 with that haste, and 0.075 without."}}, "rev-vdW-DF2, if every adsorbate crowds every other": {"50 to 475 °C": "no growth of Mo3Si, with solid SiO2 favoured", "500 to 625 °C": "self-limited growth, off the film's composition, with solid SiO2 favoured", "650 °C": "self-limited growth, off the film's composition"}, "rev-vdW-DF2, if a metal atom can join or leave the film with one halogen, as at a kink": {"50 to 525 °C": "no growth of Mo3Si, with solid SiO2 favoured", "550 to 625 °C": "self-limited growth, off the film's composition, with solid SiO2 favoured", "650 °C": "self-limited growth, off the film's composition, with solid SiO2 favoured; a dose converts or removes nearly all of the main solid within reach, so the amounts may depend on that assumed depth"}}, "one_simulated_cycle": {"about": "Cycle 13 of rev-vdW-DF2's simulation at 550 °C, on each nm². Only the largest amounts are given.", "doses": [{"dose": "MoO2Cl2", "gases_given_off_less_taken_up": {"MoO2Cl2(g)": -0.23, "SiCl2(g)": 0.23, "SiO(g)": 0.038}, "left_after_its_purge": {"O*": 15, "SiO*": 6.0}, "change_in_solids": {"MoSi2(s)": -0.23, "Mo5Si3(s)": 0.09}}, {"dose": "SiH2Cl2", "gases_given_off_less_taken_up": {"SiH2Cl2(g)": -480, "SiCl2(g)": 480, "H2(g)": 480, "HCl(g)": 1.6, "H2O(g)": 0.32, "SiO(g)": 0.081, "SiCl3OH(g)": 0.014}, "left_after_its_purge": {"O*": 14, "SiO*": 5.9, "Si*": 0.11}, "change_in_solids": {"MoSi2(s)": 0.45, "Mo5Si3(s)": -0.09}}]}, "simulated_window_up_to_400_°C": {"rev-vdW-DF2": "none", "r²SCAN+rVV10": "none", "optB88-vdW": "none", "RPBE": "none", "agreement": "No functional has one.", "rev-vdW-DF2, if every adsorbate crowds every other": "none", "rev-vdW-DF2, if a metal atom can join or leave the film with one halogen, as at a kink": "none"}}